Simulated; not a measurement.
{"material": "amorphous SiO₂/largely crystalline HfO₂ with an oxide layer of 50% Al and 50% Ta, at 10.9×10¹⁴ cations/cm²", "family": "thinner and thicker dipole layers between amorphous silica and largely crystalline hafnia", "design": {"dopant": "Ta", "codopant": "Al", "share": 50, "cations": 12}, "added_cations_1e14_per_cm2": {"Al": 5.44, "Ta": 5.44}, "method": "Learned potentials made this structure. NEP89 quenched the two films, and PET-MAD relaxed them, and then, with every mass set to 25 u, melted the middle of the stack at 5000 K, held it at 3200 K for 4.5 ps, cooled it to 1400 K in 9 ps and then to 100 K, and relaxed it. r²SCAN at 500 eV (PAW, Γ point, dipole correction) then relaxed it for up to 12 steps, towards 0.12 eV/Å. Atoms tagged 0 stayed where the potentials put them, and those tagged 2 moved as one body. The undoped stacks' and crystalline oxides' values were calculated beforehand in the DFT code, with the same PAW files. A threshold shift is the vacuum step of a blank, which is the same stack with a layer of HfO₂, less this stack's. The blank's layer has as many cations as this one. What HSE06 adds to the blank is taken from a blank with eight. No cell was tested for whether bonds still join the silica to the hafnia.", "check_against_measurements": "At this dose the method failed its check. With La, Al and Y, mean shifts from the blank were 0.37 V off, where predicting no shift gives 0.29, though the three came out in the measured order. From the stack with no layer, which wasn't the check's zero, they were 0.20 V off. The measured values were interpolated or scaled from other doses, and the other elements and quantities are unchecked at this one. Measured with Al alone, in other stacks: +40 mV for each 10¹⁴/cm² (Suarez-Segovia et al., IEEE Electron Device Letters), and +0.12 V for 0.56 nm of its oxide (Zheng et al., IEEE Transactions on Electron Devices, 2022). Measured with Ta alone, in other stacks: about +0.1 V from a cap of unknown dose (Sato et al., VLSI Symposium 2008).", "limits": "There is no silicon channel, gate metal or fixed charge, and the layer was put at the interface by hand. The potentials have no explicit long-range electrostatics. PET-MAD's energies favour large dipoles more than r²SCAN's do, so it probably exaggerates differences between layers. The slab's free faces can set its gap. The melt's height is fixed by an assumed volume for each oxide, which the added thickness mostly repeats.", "note": "This is one small glass. Its step scatters from glass to glass by 0.6 to 1.2 V, depending on the layer, so only the mean of many is a prediction. A state's shares are as the DFT code divides it among the atoms, and another division would give other shares.", "zero_of_the_shifts": "The blank only adds HfO₂ to HfO₂, which should shift nothing, yet its vacuum step lies 0.41 ± 0.05 V from that of the stack with no layer, for an unknown cause. So the zero of these shifts is unsure by about that much, and those from the blank were mostly more negative than the measured ones.", "threshold_shift_of_all_cells_V": {"mean": 0.024, "standard_error": 0.073, "cells": 128, "mean_from_the_stack_with_no_layer": 0.434}, "r2SCAN": {"vacuum_step_hafnia_less_silica_eV": -1.845, "slab_gap_eV": 3.683, "highest_filled_state_shares": {"O": 0.95, "Si": 0.03, "Hf": 0.0, "Al": 0.0, "Ta": 0.02}, "lowest_empty_state_shares": {"O": 0.4, "Si": 0.0, "Hf": 0.55, "Al": 0.0, "Ta": 0.04}, "threshold_shift_V": 0.498, "largest_force_left_eV_per_angstrom": 0.068, "dopants": {"Al": {"effective_coordination_number": 4.26, "oxygen_bond_angstrom": 1.794, "share_of_its_oxygens_on_Si": 0.16, "share_of_its_oxygens_on_Hf": 0.84}, "Ta": {"effective_coordination_number": 4.77, "oxygen_bond_angstrom": 1.931, "share_of_its_oxygens_on_Si": 0.21, "share_of_its_oxygens_on_Hf": 0.66}}, "Si_O_Si_bridges": 42, "oxygens_on_one_Si": 12, "O_O_bonds": 0}, "HSE06_on_that_structure": {"vacuum_step_hafnia_less_silica_eV": -1.986, "slab_gap_eV": 4.767}, "structure_from_the_learned_potentials": {"cell_angstrom": [10.5, 10.5, 30.0], "elements": "O Si Si Si O O O Si O O O O O O O Si O O Si Si O O Si O O Si O O Si O Si O Si O Si O O O Si O O O O O Si Si O O O Si O O O O Si O O Si O O O O O Si O Si O Si Si Si O O O O Hf O O O Hf Hf O Hf O Hf Hf O O Hf O O O O Hf O O O O Hf Hf O O O Hf O O Hf O O O O Hf O Hf Hf O O Hf Hf Hf O O O O O O O O O Hf O O Hf Hf Hf Hf O O O O Hf O O O O O O Al O O O Ta O O Ta O O Al O O O O Al Ta O O Ta Al O O Ta O O O Al O O Ta O O Al", "tags": "000101011001010100111011011100010111100000010000100101010111101011000101121212111112222212121112122222221121222112121211212212111121221211222111111111111111111111111111111111111111", "positions_angstrom": [[7.743, 0.365, 5.356], [9.655, 6.299, 7.975], [7.18, 1.645, 6.231], [8.25, 6.242, 10.5], [1.966, 5.513, 5.558], [2.283, 3.526, 9.344], [10.245, 7.582, 7.19], [3.094, 9.301, 9.904], [3.393, 0.253, 10.598], [6.762, 8.245, 5.162], [7.498, 1.3, 7.809], [2.362, 8.323, 10.99], [8.402, 5.485, 7.324], [0.726, 10.348, 14.336], [0.429, 5.288, 7.896], [2.875, 1.556, 11.5], [3.124, 0.401, 6.583], [3.268, 7.054, 7.32], [2.056, 9.494, 14.672], [2.245, 7.336, 12.282], [6.029, 0.478, 11.861], [9.973, 4.476, 5.605], [5.347, 7.474, 10.247], [6.914, 7.059, 10.133], [5.882, 6.712, 7.149], [10.053, 5.661, 12.7], [8.759, 6.43, 12.026], [7.153, 9.846, 9.924], [1.796, 0.036, 7.452], [5.55, 1.588, 6.032], [4.544, 6.226, 7.907], [10.296, 7.186, 16.604], [3.195, 3.532, 7.999], [9.363, 6.8, 9.465], [9.212, 3.549, 10.708], [1.354, 1.743, 10.942], [10.086, 4.22, 11.913], [1.057, 1.199, 8.347], [6.973, 10.341, 8.358], [4.412, 6.795, 5.022], [4.245, 4.676, 7.525], [9.366, 8.758, 5.17], [4.045, 2.17, 8.108], [3.383, 6.148, 12.14], [7.913, 9.271, 5.751], [8.308, 4.665, 5.927], [7.144, 5.593, 5.123], [2.264, 9.379, 8.498], [3.519, 10.252, 14.941], [2.872, 6.86, 5.743], [5.365, 10.351, 8.0], [4.68, 6.14, 9.55], [7.734, 9.245, 7.4], [4.473, 8.56, 9.421], [6.051, 6.814, 5.537], [10.144, 3.082, 9.483], [7.751, 3.126, 5.901], [7.53, 8.605, 14.241], [2.922, 1.257, 13.079], [1.752, 9.038, 16.27], [9.943, 10.439, 17.012], [1.903, 3.441, 6.987], [8.124, 4.65, 10.204], [0.908, 4.65, 6.464], [0.838, 6.564, 12.31], [6.625, 9.508, 11.477], [0.64, 10.018, 6.481], [0.274, 8.526, 5.99], [4.538, 0.976, 7.15], [1.097, 2.386, 9.474], [1.712, 7.989, 5.352], [8.823, 9.303, 14.919], [9.528, 2.05, 18.538], [2.17, 5.796, 23.156], [9.943, 2.256, 20.586], [10.143, 2.301, 22.95], [9.084, 0.151, 20.086], [2.17, 9.297, 23.159], [0.647, 1.986, 17.363], [4.938, 5.849, 20.86], [4.008, 3.949, 18.186], [9.939, 5.902, 20.839], [8.146, 5.578, 20.136], [3.636, 9.295, 24.557], [6.3, 0.552, 23.455], [7.416, 2.303, 23.157], [4.888, 5.801, 22.973], [6.3, 7.55, 23.455], [8.046, 2.569, 20.675], [4.931, 0.549, 24.929], [4.279, 8.109, 16.675], [7.746, 4.052, 24.974], [10.411, 9.298, 20.566], [4.059, 1.927, 19.843], [6.042, 3.455, 11.844], [7.413, 9.302, 23.16], [4.538, 0.024, 17.346], [3.636, 2.295, 24.557], [8.893, 2.3, 24.538], [10.185, 7.551, 24.904], [7.745, 0.553, 24.972], [10.141, 5.8, 22.95], [3.635, 5.795, 24.555], [4.888, 9.301, 22.974], [0.867, 6.031, 19.408], [2.926, 9.323, 18.016], [2.488, 7.545, 24.973], [5.843, 4.119, 21.297], [2.488, 4.045, 24.973], [4.931, 7.547, 24.93], [1.056, 0.546, 23.438], [2.811, 2.238, 16.421], [1.965, 4.566, 18.579], [1.056, 4.045, 23.435], [3.666, 7.524, 21.334], [2.488, 0.545, 24.978], [6.095, 2.215, 20.597], [8.893, 5.799, 24.537], [9.576, 5.456, 16.226], [0.186, 4.051, 21.237], [10.186, 4.047, 24.906], [0.838, 8.964, 18.79], [10.183, 0.55, 24.905], [4.931, 4.049, 24.931], [3.116, 5.293, 20.253], [4.889, 2.302, 22.974], [6.024, 0.346, 21.332], [0.357, 4.155, 17.272], [4.854, 9.14, 20.987], [3.311, 9.962, 20.033], [2.171, 2.294, 23.159], [3.858, 1.987, 14.668], [1.055, 7.546, 23.435], [8.892, 9.3, 24.537], [8.074, 0.512, 18.258], [7.415, 5.801, 23.158], [9.102, 7.825, 20.189], [0.943, 7.551, 21.342], [7.746, 7.55, 24.972], [6.3, 4.051, 23.456], [10.141, 9.3, 22.95], [1.029, 0.676, 21.111], [2.144, 0.736, 18.231], [7.908, 1.255, 16.286], [8.118, 6.289, 17.567], [7.41, 9.015, 18.481], [2.426, 1.149, 19.976], [5.74, 5.378, 13.352], [7.661, 4.227, 15.46], [7.671, 9.065, 12.63], [4.319, 6.324, 17.365], [7.562, 7.045, 14.633], [5.453, 8.356, 11.626], [9.496, 0.61, 14.982], [8.394, 2.252, 11.213], [2.338, 8.262, 13.646], [4.888, 9.545, 15.859], [3.202, 7.534, 18.842], [3.665, 2.984, 11.411], [5.404, 5.702, 16.064], [5.371, 2.497, 16.382], [0.168, 8.782, 17.1], [6.955, 1.988, 12.426], [9.983, 5.436, 14.288], [2.631, 5.696, 17.017], [4.367, 4.503, 12.448], [2.298, 6.94, 20.281], [8.412, 1.488, 13.722], [6.215, 9.336, 14.843], [7.551, 7.122, 19.069], [5.928, 2.092, 14.14], [3.607, 3.83, 13.988], [6.22, 7.586, 21.148], [6.962, 2.584, 15.577], [10.495, 2.123, 15.53], [1.451, 2.723, 19.352], [4.249, 2.093, 17.823], [5.642, 6.37, 18.925], [6.361, 1.626, 18.673], [6.64, 5.586, 14.814]]}, "structure_after_r2SCAN": {"cell_angstrom": [10.5, 10.5, 30.0], "elements": "O Si Si Si O O O Si O O O O O O O Si O O Si Si O O Si O O Si O O Si O Si O Si O Si O O O Si O O O O O Si Si O O O Si O O O O Si O O Si O O O O O Si O Si O Si Si Si O O O O Hf O O O Hf Hf O Hf O Hf Hf O O Hf O O O O Hf O O O O Hf Hf O O O Hf O O Hf O O O O Hf O Hf Hf O O Hf Hf Hf O O O O O O O O O Hf O O Hf Hf Hf Hf O O O O Hf O O O O O O Al O O O Ta O O Ta O O Al O O O O Al Ta O O Ta Al O O Ta O O O Al O O Ta O O Al", "tags": "000101011001010100111011011100010111100000010000100101010111101011000101121212111112222212121112122222221121222112121211212212111121221211222111111111111111111111111111111111111111", "positions_angstrom": [[7.743, 0.365, 5.356], [9.655, 6.299, 7.975], [7.18, 1.645, 6.231], [8.263, 6.238, 10.5], [1.966, 5.513, 5.558], [2.284, 3.537, 9.34], [10.245, 7.582, 7.19], [3.117, 9.3, 9.879], [3.432, 0.263, 10.54], [6.762, 8.245, 5.162], [7.498, 1.3, 7.809], [2.388, 8.339, 10.974], [8.402, 5.485, 7.324], [0.764, 10.326, 14.23], [0.429, 5.288, 7.896], [2.913, 1.555, 11.441], [3.124, 0.401, 6.583], [3.268, 7.054, 7.32], [2.084, 9.473, 14.607], [2.284, 7.327, 12.24], [6.024, 0.472, 11.843], [9.973, 4.476, 5.605], [5.346, 7.467, 10.25], [6.91, 7.037, 10.176], [5.882, 6.712, 7.149], [10.104, 5.644, 12.65], [8.794, 6.412, 12.019], [7.156, 9.835, 9.915], [1.796, 0.036, 7.452], [5.55, 1.588, 6.032], [4.544, 6.226, 7.907], [10.297, 7.161, 16.551], [3.195, 3.532, 7.999], [9.36, 6.81, 9.46], [9.236, 3.544, 10.671], [1.377, 1.745, 10.929], [10.126, 4.203, 11.869], [1.057, 1.199, 8.347], [6.973, 10.341, 8.358], [4.412, 6.795, 5.022], [4.245, 4.676, 7.525], [9.366, 8.758, 5.17], [4.045, 2.17, 8.108], [3.437, 6.162, 12.08], [7.913, 9.271, 5.751], [8.308, 4.665, 5.927], [7.144, 5.593, 5.123], [2.264, 9.379, 8.498], [3.534, 10.247, 14.892], [2.872, 6.86, 5.743], [5.365, 10.351, 8.0], [4.685, 6.134, 9.55], [7.734, 9.245, 7.4], [4.489, 8.545, 9.397], [6.051, 6.814, 5.537], [10.158, 3.085, 9.441], [7.751, 3.126, 5.901], [7.554, 8.607, 14.195], [2.998, 1.256, 13.017], [1.747, 9.015, 16.189], [9.958, 10.43, 16.924], [1.903, 3.441, 6.987], [8.147, 4.649, 10.19], [0.908, 4.65, 6.464], [0.882, 6.547, 12.253], [6.616, 9.502, 11.458], [0.64, 10.018, 6.481], [0.274, 8.526, 5.99], [4.538, 0.976, 7.15], [1.108, 2.388, 9.462], [1.712, 7.989, 5.352], [8.867, 9.282, 14.86], [9.521, 2.028, 18.452], [2.079, 5.765, 23.051], [9.921, 2.227, 20.484], [10.052, 2.27, 22.844], [9.046, 0.12, 19.98], [2.08, 9.266, 23.054], [0.642, 1.958, 17.284], [4.877, 5.817, 20.753], [4.049, 3.979, 18.132], [9.901, 5.872, 20.724], [8.115, 5.554, 20.022], [3.546, 9.264, 24.451], [6.21, 0.522, 23.349], [7.325, 2.273, 23.052], [4.798, 5.771, 22.867], [6.21, 7.52, 23.35], [8.029, 2.542, 20.59], [4.841, 0.518, 24.824], [4.286, 8.095, 16.587], [7.656, 4.022, 24.868], [10.369, 9.268, 20.452], [4.046, 1.89, 19.726], [6.076, 3.441, 11.745], [7.323, 9.271, 23.054], [4.547, 0.023, 17.285], [3.546, 2.264, 24.451], [8.802, 2.27, 24.432], [10.095, 7.52, 24.799], [7.654, 0.523, 24.867], [10.051, 5.769, 22.844], [3.544, 5.765, 24.449], [4.797, 9.27, 22.868], [0.826, 6.008, 19.29], [2.93, 9.305, 17.919], [2.398, 7.514, 24.868], [5.788, 4.092, 21.195], [2.398, 4.015, 24.867], [4.841, 7.516, 24.824], [0.966, 0.515, 23.332], [2.853, 2.261, 16.358], [1.945, 4.558, 18.473], [0.966, 4.015, 23.329], [3.613, 7.506, 21.222], [2.397, 0.514, 24.872], [6.089, 2.189, 20.512], [8.802, 5.769, 24.432], [9.582, 5.44, 16.148], [0.16, 4.026, 21.132], [10.096, 4.016, 24.8], [0.816, 8.936, 18.704], [10.093, 0.52, 24.8], [4.841, 4.018, 24.825], [3.054, 5.278, 20.166], [4.798, 2.272, 22.868], [5.968, 0.319, 21.237], [0.338, 4.126, 17.192], [4.808, 9.111, 20.884], [3.269, 9.943, 19.939], [2.08, 2.264, 23.053], [3.903, 2.005, 14.593], [0.965, 7.516, 23.329], [8.801, 9.269, 24.432], [8.064, 0.491, 18.151], [7.324, 5.77, 23.052], [9.068, 7.798, 20.069], [0.894, 7.518, 21.237], [7.656, 7.519, 24.866], [6.21, 4.02, 23.35], [10.051, 9.27, 22.844], [0.995, 0.652, 21.0], [2.1, 0.693, 18.124], [7.947, 1.264, 16.192], [8.081, 6.278, 17.449], [7.386, 8.998, 18.368], [2.398, 1.126, 19.854], [5.803, 5.359, 13.259], [7.686, 4.237, 15.384], [7.681, 9.046, 12.586], [4.309, 6.289, 17.263], [7.576, 7.049, 14.583], [5.432, 8.37, 11.618], [9.534, 0.596, 14.887], [8.43, 2.228, 11.153], [2.396, 8.223, 13.617], [4.906, 9.537, 15.803], [3.169, 7.503, 18.73], [3.701, 2.982, 11.34], [5.405, 5.681, 15.964], [5.423, 2.517, 16.319], [0.163, 8.763, 17.011], [6.983, 1.983, 12.348], [10.037, 5.415, 14.235], [2.627, 5.653, 16.897], [4.415, 4.501, 12.358], [2.248, 6.927, 20.167], [8.449, 1.486, 13.64], [6.254, 9.357, 14.807], [7.524, 7.1, 18.952], [5.971, 2.118, 14.072], [3.657, 3.834, 13.902], [6.161, 7.555, 21.067], [7.001, 2.592, 15.499], [10.554, 2.09, 15.433], [1.459, 2.706, 19.252], [4.278, 2.122, 17.736], [5.617, 6.357, 18.832], [6.382, 1.616, 18.596], [6.663, 5.588, 14.738]]}, "run_times": ["melt and quench of 2 cells with the learned potential PET-MAD, 64 runs (180 atoms): 3,320 to 6,117 s each on 4 vCPUs (AMD EPYC, Intel Xeon).", "r²SCAN relaxation, 128 runs (180 atoms): 128 to 906 s each on 16 vCPUs (AMD EPYC, Intel Xeon).", "HSE06 single point, 4 runs (180 atoms): 454 to 671 s each on 16 vCPUs (AMD EPYC)."]}